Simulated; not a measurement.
{"formula": "Cs3(HSeO4)(SeO4)", "space_group": "P2_1/m", "property": "phonon spectrum", "method": {"name": "harmonic phonons by finite displacements in r²SCAN", "program": "The DFT code for the forces and phonopy 4.13 for the interpolation, with our own scripts for the force constants and sums", "known_error": "In our tests of r²SCAN on insulators without moments, the highest optical frequency at Γ, without any longitudinal shift, was typically 1.3% from the measured one (91 crystals) and the entropy at 298 K 1.2% (62), with nine in ten within about 6 and 4%, but one soft polar mode was 30% too low."}, "notes": ["The force constants are from frozen waves at 8 distinct wavevectors, on a superlattice that is at least 12 Å across.", "The LO–TO splitting is from Born charges and ε∞ found by perturbation theory with r²SCAN.", "The optical frequencies at Γ are without the shift of the longitudinal modes.", "The sums over the modes are given whether or not the crystal survives to each temperature, and leave out anharmonicity and thermal expansion.", "An instability between the calculated wavevectors could be missed, as could a weak one to a uniform strain.", "The Debye temperature is that of a Debye spectrum with the same mean frequency, and can lie far from the usual one, which rests on the sound waves.", "The dispersion's lines are in the reciprocal axes of the conventional cell, and run from Γ up to the wave that doubles the primitive cell. A point with * is interpolated, which is least sure for the lowest branches, and can make a real mode imaginary. At ζ = 0 the longitudinal modes have their shift for that direction.", "Wavevectors q are in the reciprocal axes of the conventional cell.", "The remaining notes are on the crystal's structure and ground state.", "The gap in r²SCAN is typically 20 to 30% too narrow, by our tests."], "structure": {"cell": {"a": 8.466, "b": 6.386, "c": 10.908, "beta": 112.08}, "sites": [["Cs", "2e", 0.0025, 0.25, 0.236], ["Cs", "2e", 0.3883, 0.25, 0.0514], ["Cs", "2e", 0.6036, 0.25, 0.4471], ["H", "2e", 0.998, 0.25, 0.7259], ["Se", "2e", 0.2356, 0.25, 0.6767], ["Se", "2e", 0.7621, 0.25, 0.8209], ["O", "2e", 0.0154, 0.25, 0.6365], ["O", "2e", 0.2568, 0.25, 0.5348], ["O", "2e", 0.725, 0.25, 0.958], ["O", "2e", 0.973, 0.25, 0.857], ["O", "4f", 0.3041, 0.037, 0.7629], ["O", "4f", 0.3158, 0.5382, 0.2672]], "relaxed_in": "r²SCAN", "starting_structure": "a measured one, of the deuterated compound, from the Crystallography Open Database"}, "values": {"has_imaginary_modes": false, "highest_frequency_cm-1": 2456, "optical_frequencies_at_gamma_cm-1": [24, 42, 44, 45, 48, 50, 52, 53, 59, 60, 63, 65, 67, 68, 69, 71, 72, 72, 78, 80, 84, 85, 89, 91, 94, 96, 96, 99, 104, 108, 111, 114, 114, 117, 119, 120, 120, 185, 191, 311, 312, 312, 314, 324, 325, 333, 337, 368, 369, 383, 386, 387, 396, 397, 399, 411, 416, 440, 446, 687, 690, 781, 784, 841, 842, 862, 862, 868, 869, 883, 883, 905, 906, 929, 931, 989, 989, 1445, 1446, 2392, 2416], "highest_longitudinal_frequency_at_gamma_cm-1": 2456, "frequencies_at_zone_boundary_cm-1": {"q = (0, 0, 1/2)": [18, 21, 24, 24, 41, 42, 46, 46, 51, 51, 54, 56, 60, 62, 62, 64, 68, 69, 69, 72, 73, 75, 87, 87, 90, 92, 96, 96, 98, 99, 101, 102, 106, 109, 116, 117, 119, 120, 122, 125, 186, 188, 311, 312, 314, 314, 324, 325, 335, 336, 366, 371, 383, 386, 396, 396, 398, 399, 413, 415, 446, 447, 687, 691, 780, 785, 842, 842, 862, 862, 868, 869, 883, 897, 905, 906, 932, 944, 989, 989, 1445, 1446, 2414, 2415], "q = (1/2, 0, 1/2)": [25, 27, 37, 38, 39, 40, 43, 44, 48, 50, 50, 52, 54, 54, 62, 62, 72, 74, 76, 76, 77, 78, 83, 83, 84, 86, 92, 93, 93, 94, 99, 100, 107, 107, 110, 115, 123, 125, 126, 127, 197, 197, 308, 308, 309, 310, 328, 328, 348, 360, 378, 382, 383, 386, 388, 396, 397, 399, 404, 412, 446, 449, 691, 700, 783, 794, 843, 844, 862, 862, 868, 868, 884, 892, 906, 906, 929, 935, 989, 989, 1446, 1447, 2430, 2430], "q = (1/2, 0, 0)": [29, 32, 33, 34, 40, 42, 45, 46, 48, 50, 51, 51, 53, 57, 59, 59, 63, 67, 76, 76, 76, 78, 84, 85, 85, 90, 93, 93, 96, 98, 101, 101, 104, 109, 110, 116, 119, 124, 124, 129, 193, 202, 308, 308, 309, 310, 328, 328, 346, 361, 379, 383, 384, 385, 386, 393, 396, 399, 410, 413, 444, 446, 690, 703, 784, 797, 843, 849, 862, 862, 870, 870, 879, 885, 905, 906, 924, 939, 989, 989, 1446, 1447, 2412, 2429], "q = (0, 1/2, 0)": [35, 35, 37, 37, 43, 43, 44, 44, 48, 48, 59, 59, 61, 61, 63, 63, 66, 66, 70, 70, 78, 78, 81, 81, 88, 88, 96, 96, 103, 103, 105, 105, 113, 113, 114, 114, 116, 116, 123, 123, 185, 185, 311, 311, 315, 315, 331, 331, 334, 334, 368, 368, 387, 387, 393, 393, 407, 407, 410, 410, 441, 441, 687, 687, 780, 780, 841, 841, 867, 867, 874, 874, 879, 879, 920, 920, 926, 926, 1001, 1001, 1445, 1445, 2402, 2402], "q = (0, 1/2, 1/2)": [35, 35, 40, 40, 41, 41, 47, 47, 50, 50, 52, 52, 56, 56, 62, 62, 66, 66, 72, 72, 84, 84, 86, 86, 88, 88, 91, 91, 104, 104, 105, 105, 113, 113, 115, 115, 115, 115, 123, 123, 183, 183, 312, 312, 314, 314, 331, 331, 335, 335, 368, 368, 386, 386, 393, 393, 407, 407, 410, 410, 442, 442, 687, 687, 780, 780, 841, 841, 867, 867, 871, 871, 879, 879, 917, 917, 930, 930, 1000, 1000, 1445, 1445, 2404, 2404], "q = (1/2, 1/2, 1/2)": [35, 35, 37, 37, 41, 41, 44, 44, 52, 52, 59, 59, 63, 63, 65, 65, 69, 69, 71, 71, 75, 75, 83, 83, 87, 87, 91, 91, 101, 101, 104, 104, 109, 109, 112, 112, 121, 121, 126, 126, 191, 191, 308, 308, 314, 314, 331, 331, 349, 349, 377, 377, 384, 384, 392, 392, 401, 401, 408, 408, 442, 442, 691, 691, 783, 783, 842, 842, 867, 867, 874, 874, 878, 878, 918, 918, 926, 926, 999, 999, 1446, 1446, 2411, 2411], "q = (1/2, 1/2, 0)": [38, 38, 40, 40, 43, 43, 46, 46, 50, 50, 52, 52, 62, 62, 68, 68, 71, 71, 72, 72, 75, 75, 81, 81, 87, 87, 90, 90, 101, 101, 104, 104, 108, 108, 113, 113, 120, 120, 126, 126, 192, 192, 308, 308, 313, 313, 331, 331, 348, 348, 376, 376, 385, 385, 394, 394, 401, 401, 408, 408, 442, 442, 691, 691, 782, 782, 842, 842, 867, 867, 874, 874, 880, 880, 918, 918, 925, 925, 999, 999, 1446, 1446, 2408, 2408]}, "dispersion_cm-1": {"(ζ, 0, 0)": {"ζ = 0": [0, 0, 0, 24, 42, 44, 45, 48, 50, 52, 53, 59, 60, 65, 67, 68, 69, 70, 71, 71, 73, 78, 80, 84, 89, 90, 91, 96, 96, 99, 101, 104, 108, 111, 114, 114, 117, 119, 119, 123, 185, 201, 311, 312, 314, 314, 324, 325, 333, 352, 368, 383, 385, 387, 391, 396, 397, 399, 414, 416, 441, 446, 687, 705, 781, 799, 842, 851, 862, 862, 869, 870, 883, 883, 905, 905, 929, 931, 989, 989, 1446, 1447, 2413, 2416], "ζ = 1/4*": [17, 19, 27, 29, 42, 42, 46, 46, 48, 50, 52, 55, 58, 60, 63, 66, 67, 68, 73, 74, 75, 76, 83, 84, 88, 90, 94, 95, 96, 97, 101, 103, 105, 110, 110, 116, 118, 122, 124, 125, 189, 201, 309, 310, 311, 313, 326, 327, 339, 356, 372, 383, 384, 386, 390, 395, 396, 399, 412, 415, 442, 446, 688, 704, 783, 798, 843, 850, 862, 862, 869, 870, 880, 885, 905, 906, 925, 936, 989, 989, 1446, 1447, 2413, 2423], "ζ = 1/2": [29, 32, 33, 34, 40, 42, 45, 46, 48, 50, 51, 51, 53, 57, 59, 59, 63, 67, 76, 76, 76, 78, 84, 85, 85, 90, 93, 93, 96, 98, 101, 101, 104, 109, 110, 116, 119, 124, 124, 129, 193, 202, 308, 308, 309, 310, 328, 328, 346, 361, 379, 383, 384, 385, 386, 393, 396, 399, 410, 413, 444, 446, 690, 703, 784, 797, 843, 849, 862, 862, 870, 870, 879, 885, 905, 906, 924, 939, 989, 989, 1446, 1447, 2412, 2429]}, "(0, ζ, 0)": {"ζ = 0": [0, 0, 0, 24, 42, 44, 45, 48, 50, 52, 53, 60, 60, 63, 65, 67, 68, 69, 71, 71, 72, 78, 80, 85, 89, 91, 92, 94, 96, 99, 99, 108, 111, 114, 114, 117, 117, 119, 120, 130, 185, 191, 311, 312, 312, 314, 324, 325, 333, 337, 368, 369, 386, 387, 388, 397, 399, 411, 411, 416, 440, 446, 687, 690, 781, 784, 841, 842, 862, 868, 869, 872, 883, 883, 905, 926, 929, 931, 989, 1000, 1445, 1446, 2392, 2416], "ζ = 1/4*": [19, 24, 25, 40, 43, 45, 47, 48, 50, 51, 55, 56, 57, 61, 64, 64, 67, 68, 68, 73, 75, 79, 80, 83, 87, 90, 93, 96, 99, 103, 103, 107, 112, 113, 114, 116, 118, 118, 121, 126, 184, 188, 312, 312, 313, 315, 327, 328, 334, 336, 368, 368, 387, 387, 389, 396, 403, 410, 410, 414, 440, 444, 687, 689, 781, 782, 841, 842, 865, 868, 869, 874, 881, 881, 911, 925, 927, 928, 994, 1001, 1445, 1446, 2395, 2411], "ζ = 1/2": [35, 35, 37, 37, 43, 43, 44, 44, 48, 48, 59, 59, 61, 61, 63, 63, 66, 66, 70, 70, 78, 78, 81, 81, 88, 88, 96, 96, 103, 103, 105, 105, 113, 113, 114, 114, 116, 116, 123, 123, 185, 185, 311, 311, 315, 315, 331, 331, 334, 334, 368, 368, 387, 387, 393, 393, 407, 407, 410, 410, 441, 441, 687, 687, 780, 780, 841, 841, 867, 867, 874, 874, 879, 879, 920, 920, 926, 926, 1001, 1001, 1445, 1445, 2402, 2402]}, "(0, 0, ζ)": {"ζ = 0": [0, 0, 0, 24, 42, 44, 45, 49, 50, 52, 53, 59, 60, 63, 65, 67, 68, 69, 71, 71, 72, 78, 81, 84, 89, 91, 93, 96, 96, 98, 99, 104, 108, 111, 114, 117, 119, 119, 120, 133, 185, 192, 311, 312, 312, 314, 324, 325, 333, 337, 368, 369, 383, 387, 396, 397, 397, 399, 411, 416, 446, 448, 687, 691, 781, 784, 841, 842, 862, 862, 868, 869, 883, 900, 905, 905, 931, 944, 989, 989, 1445, 1446, 2413, 2416], "ζ = 1/4*": [10, 12, 23, 26, 34, 43, 46, 48, 50, 50, 55, 58, 61, 63, 64, 65, 67, 68, 70, 72, 72, 76, 85, 88, 89, 92, 93, 96, 97, 98, 99, 105, 106, 110, 115, 118, 119, 119, 120, 130, 185, 190, 311, 312, 313, 314, 324, 325, 334, 337, 367, 370, 383, 387, 396, 396, 398, 399, 412, 416, 446, 447, 687, 691, 781, 785, 842, 842, 862, 862, 868, 869, 883, 899, 905, 906, 931, 944, 989, 989, 1445, 1446, 2413, 2416], "ζ = 1/2": [18, 21, 24, 24, 41, 42, 46, 46, 51, 51, 54, 56, 60, 62, 62, 64, 68, 69, 69, 72, 73, 75, 87, 87, 90, 92, 96, 96, 98, 99, 101, 102, 106, 109, 116, 117, 119, 120, 122, 125, 186, 188, 311, 312, 314, 314, 324, 325, 335, 336, 366, 371, 383, 386, 396, 396, 398, 399, 413, 415, 446, 447, 687, 691, 780, 785, 842, 842, 862, 862, 868, 869, 883, 897, 905, 906, 932, 944, 989, 989, 1445, 1446, 2414, 2415]}}, "density_of_states": {"bin_width_cm-1": 200, "percent_of_modes": [50, 17, 7, 5, 16, 0, 0, 2, 0, 0, 0, 0, 2]}, "mean_frequency_cm-1": 406, "mean_frequency_by_element_cm-1": {"Cs": 60, "H": 1535, "Se": 319, "O": 416}, "debye_temperature_of_the_mean_frequency_K": 779, "widest_gap_cm-1": 945, "branch_groups": [{"branches": 40, "range_cm-1": [0, 133], "kinetic_energy_percent": {"Cs": 45, "O": 38, "Se": 17}}, {"branches": 2, "range_cm-1": [183, 204], "kinetic_energy_percent": {"O": 90}}, {"branches": 4, "range_cm-1": [308, 315], "kinetic_energy_percent": {"O": 97}}, {"branches": 14, "range_cm-1": [324, 416], "kinetic_energy_percent": {"O": 83, "Se": 16}}, {"branches": 2, "range_cm-1": [440, 453], "kinetic_energy_percent": {"O": 86, "Se": 12}}, {"branches": 2, "range_cm-1": [687, 705], "kinetic_energy_percent": {"O": 83, "Se": 16}}, {"branches": 2, "range_cm-1": [780, 800], "kinetic_energy_percent": {"O": 85, "Se": 15}}, {"branches": 2, "range_cm-1": [841, 851], "kinetic_energy_percent": {"O": 94}}, {"branches": 10, "range_cm-1": [862, 946], "kinetic_energy_percent": {"O": 80, "Se": 19}}, {"branches": 2, "range_cm-1": [989, 1002], "kinetic_energy_percent": {"H": 94}}, {"branches": 2, "range_cm-1": [1445, 1447], "kinetic_energy_percent": {"H": 95}}, {"branches": 2, "range_cm-1": [2392, 2456], "kinetic_energy_percent": {"H": 92}}], "zero_point_energy_meV_per_atom": 75.5, "vibrational_free_energy_meV_per_atom": {"50 K": 74, "100 K": 70, "200 K": 51, "298 K": 25, "600 K": -91, "1000 K": -297}, "vibrational_entropy_J_per_K_mol_atoms": {"50 K": 5.8, "100 K": 12.8, "200 K": 22.3, "298 K": 29.2, "600 K": 43.4, "1000 K": 55.1}, "isochoric_heat_capacity_J_per_K_mol_atoms": {"50 K": 8.1, "100 K": 11.9, "200 K": 15.9, "298 K": 18.4, "600 K": 22.1, "1000 K": 23.6}, "isochoric_specific_heat_at_298_K_J_per_g_K": 0.376, "mean_on_site_force_constant_N_per_m": {"Cs": 33, "H": 165, "Se": 946, "O": 262}, "rms_displacement_along_one_axis_at_298_K_Å": {"Cs": 0.156, "H": 0.194, "Se": 0.129, "O": 0.17}, "rms_displacement_along_one_axis_at_0_K_Å": {"Cs": 0.049, "H": 0.127, "Se": 0.045, "O": 0.075}, "rms_displacement_by_axis_at_298_K_Å": {"Cs": {"a": 0.168, "b": 0.145, "c": 0.159}, "H": {"a": 0.159, "b": 0.188, "c": 0.226}, "Se": {"a": 0.13, "b": 0.13, "c": 0.129}, "O": {"a": 0.168, "b": 0.172, "c": 0.169}}}, "ground_state": {"method": "r²SCAN", "program": "dft", "energy_above_hull_meV_per_atom": 0, "magnetic_order": "none"}, "notes_on_the_results": {"notes": ["The zone's boundary is listed only where a wave doubles the cell. The softest mode there has 59% of its kinetic energy on Cs, 23% on Se and 18% on O, and moves the atoms mostly along a."]}, "run_times": {"this_property": ["r²SCAN single point (28 atoms, 32 k-points): 41 s on 4 vCPUs (Intel Xeon).", "r²SCAN single point, 214 runs: from 8 s (28 atoms, 32 k-points) to 61 s (56 atoms, 16 k-points) on 16 vCPUs, summing to 77 min.", "r²SCAN DFPT permittivity and Born charges with their ground state (28 atoms, 18 k-points, further k-points of its own for the field's response): 14 s on 16 vCPUs (AMD EPYC).", "phonopy, phonon spectrum and thermal properties from given force constants (28 atoms): 15 s on 4 vCPUs (Intel Xeon).", "phonopy, phonon density of states from given force constants (28 atoms): 3 s on 4 vCPUs (Intel Xeon).", "phonopy, phonon dispersion from given force constants (28 atoms): 3 s on 4 vCPUs (Intel Xeon).", "Together these used 21 vCPU-hours."]}}